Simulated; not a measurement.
{"formula": "CaBi2O4", "space_group": "R3m", "property": "relaxed structure and formation energy", "method": {"name": "r²SCAN", "program": "dft", "known_error": "On oxides and halides in our tests, it missed measured formation enthalpies by 0.07 eV per atom and volumes by 1% on average. Its competing phases and elements may have used any of our builds. Put on one zero, their energies agreed within 0.13 meV per atom in nine of ten, but about one magnetic run in fifty ended in another state."}, "notes": ["A learned potential took the relaxation's first steps, and DFT finished it. No distortion of lower symmetry was looked for, except any that an order of spins or orbitals brings, so the crystal may be unstable against one.", "The values with spin–orbit coupling rest on a further run, with no atom moved. All the others leave it out. In our tests on four compounds of Pb, formation energies lay 0.12 eV per atom below measured enthalpies on average without the coupling, and 0.03 below with it.", "The hull is built from a list of measured and predicted phases of these elements, in the same method. Most of those were relaxed by a learned potential and then loosely by DFT, which in a few left the potential's cell as it was.", "Without spin–orbit coupling, which lowers free atoms of Tl, Pb, Bi and Po, the cohesive energy is too high.", "A label such as Ca1 counts that element's sites, in the structure's order.", "The formation energy is relative to fcc Ca, rhombohedral Bi and O₂ molecules.", "The gap in r²SCAN is typically 20 to 30% too narrow, by our tests.", "With spin–orbit coupling a gap in r²SCAN is usually too narrow, so it needn't be nearer the real one than the gap without."], "caution": "Some of these results are doubtful; see the notes after them.", "values": {"formation_energy_eV_per_atom": -1.726, "energy_above_hull_meV_per_atom": 148, "cohesive_energy_eV_per_atom": 4.3, "band_gap_eV": 1.79, "gap_is_direct": false, "least_direct_gap_eV": 2.38, "density_g_per_cm3": 7.17, "volume_Å3_per_atom": 17.26, "magnetic_order": "none", "formation_energy_with_spin_orbit_eV_per_atom": -1.593, "band_gap_with_spin_orbit_eV": 1.47, "least_direct_gap_with_spin_orbit_eV": 1.95, "dimensions_of_bonding": 3, "is_polar": true, "nearest_neighbours_Å": {"Bi–O": 2.19, "Ca–O": 2.32}, "neighbours": {"Ca1": "6 O (3 at 2.36 and 3 at 2.41 Å) [CaO₆ octahedron, angles 84 to 94°]", "Ca2": "4 O (3 at 2.32 and 1 at 2.35 Å) [CaO₄ tetrahedron]", "Bi1": "4 O (1 at 2.19 and 3 at 2.25 Å) [BiO₄ tetrahedron, angles 106 to 113°]", "Bi2": "6 O at 2.32 to 2.49 Å [BiO₆ octahedron, angles 83 to 94°]", "O1 and O4": "1 Ca at 2.35 to 2.36 Å and 3 Bi at 2.25 to 2.45 Å", "O2": "4 Bi (1 at 2.19 and 3 at 2.49 Å)", "O3": "2 Bi at 2.32 Å and 2 Ca at 2.32 and 2.41 Å"}, "shortest_distances_of_other_pairs_Å": {"Ca–Bi": 3.44, "Bi–Bi": 3.47}, "lowest_mixture_of_other_formulas": [{"formula": "Ca4Bi6O13", "space_group": "Amm2", "share_of_atoms": 0.821, "formation_energy_eV_per_atom": -1.988, "structure_is_from": "the Materials Project"}, {"formula": "Bi2O3", "space_group": "P2_1/c", "share_of_atoms": 0.179, "formation_energy_eV_per_atom": -1.284, "structure_is_from": "the Materials Project"}], "energy_above_that_mixture_meV_per_atom": 136}, "structure": {"cell": {"a": 7.008, "c": 17.048}, "sites": [["Ca", "3a", 0, 0, 0], ["Ca", "3a", 0, 0, 0.3758], ["Bi", "3a", 0, 0, 0.6188], ["Bi", "9b", 0.1683, 0.8317, 0.8306], ["O", "3a", 0, 0, 0.2381], ["O", "3a", 0, 0, 0.7474], ["O", "9b", 0.1536, 0.8464, 0.0891], ["O", "9b", 0.1787, 0.8213, 0.5831]], "relaxed_in": "r²SCAN", "before_relaxation": {"source": "a calculated one from the Materials Project", "space_group": "R3m", "cell": {"a": 7.047, "c": 17.292}, "sites": [["Ca", "3a", 0, 0, 0], ["Ca", "3a", 0, 0, 0.3769], ["Bi", "3a", 0, 0, 0.6224], ["Bi", "9b", 0.1692, 0.8308, 0.8314], ["O", "3a", 0, 0, 0.241], ["O", "3a", 0, 0, 0.7536], ["O", "9b", 0.1529, 0.8471, 0.0877], ["O", "9b", 0.1764, 0.8236, 0.5817]]}}, "notes_on_the_results": {"notes": ["Through its 6 O, Ca1 shares edges with 6 Bi, and corners with 3 Ca (Ca–O–Ca 121°) and 3 Bi. Through its 4 O, Ca2 shares corners with 3 Ca (Ca–O–Ca 121°) and 9 Bi. Through its 4 O, Bi1 shares corners with 3 Ca and 9 Bi (Bi–O–Bi 120 to 125°). Through its 6 O, Bi2 shares edges with 2 Ca and 4 Bi, and corners with 3 Ca and 3 Bi (Bi–O–Bi 120 to 125°).", "The crystal lies 148 meV per atom above another structure of this formula, one from the Materials Project in space group C2/c. That structure has a formation energy of −1.875 eV per atom and 17.6 Å³ per atom, and is listed with 56 atoms in its primitive cell. On its own mesh of k-points, that structure's gap is 3.0 eV in r²SCAN. The Materials Project or the COD lists a sample in that space group.", "No moments survive from a start with parallel spins.", "The band gap is indirect, from a point near k = (0.38, 0.24, 0.5) to Γ. The least direct gap lies at Γ. Here k is in the reciprocal axes of the conventional cell."]}, "run_times": {"relaxation_and_ground_state": ["The learned potential PET-MAD, first guess at the structure, which DFT may not use (14 atoms): 14 s on 4 vCPUs (AMD EPYC).", "r²SCAN single point, 3 runs (14 atoms): from 8 s (3×3×3 k-mesh) to 18 s (196 k-points) on 4 vCPUs (AMD EPYC), summing to 42 s.", "r²SCAN relaxation (14 atoms, 50 k-points, 7 steps): 20 s on 4 vCPUs (AMD EPYC).", "r²SCAN single point with band energies, 3 runs (14 atoms, 50 k-points): from 14 s (bands at 15 k-points) to 20 s (bands at 33 k-points) on 4 vCPUs (AMD EPYC), summing to 49 s.", "r²SCAN+SOC single point with band energies, 2 runs (14 atoms, 3×3×3 k-mesh): 10 s (with a search for the band edges over many further k-points) and 11 s (bands at 10 k-points) on 16 vCPUs (AMD EPYC).", "Together these used 14 vCPU-minutes."]}}